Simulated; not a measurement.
{"formula": "SrAl4O7", "space_group": "C2/c", "property": "point defect", "of": {"defect": "Cl on O's site", "site": ["O", "4e", 0, 0.475, 0.25]}, "method": {"name": "DD-RSH-CAM supercell at one k-point, with the atoms held where r²SCAN left them after a search in PBEsol, and corrected for its size", "program": "VASP 6.6.1, with our DFT code for the band gap and the permittivities, and pydefect 0.10.1 for the correction", "known_error": "Seventeen donors' levels were 0.19 eV from measured ones on average, but the six deeper than 0.1 eV were 0.4 off and the worst 1.7."}, "notes": ["Only the nearest neighbours are listed, so longer bonds may be left out.", "In our tests on nine oxides of Zn, Cd or main-group metals, DD-RSH-CAM's gap was always wider than the measured one, by 0.7 eV on average. So this gap may be too wide, and levels may lie nearer one edge or both than is given.", "The remaining notes are on the crystal's structure and ground state.", "The gap in r²SCAN is typically 20 to 30% too narrow, by our tests."], "structure": {"cell": {"a": 13.059, "b": 9.03, "c": 5.549, "beta": 106.18}, "sites": [["Sr", "4e", 0, 0.1894, 0.25], ["Al", "8f", 0.1215, 0.4402, 0.7654], ["Al", "8f", 0.1685, 0.0867, 0.7942], ["O", "4e", 0, 0.475, 0.25], ["O", "8f", 0.119, 0.0377, 0.045], ["O", "8f", 0.1249, 0.259, 0.6704], ["O", "8f", 0.1903, 0.445, 0.0971]], "relaxed_in": "r²SCAN", "starting_structure": "a measured one from the Crystallography Open Database"}, "values": {"host_band_gap_eV": 8.05, "stable_charges": [1, -1], "transition_levels": [{"charges": "+1/-1", "above_valence_band_eV": 7.28, "below_conduction_band_eV": 0.77}]}, "ground_state": {"method": "r²SCAN", "program": "our DFT code", "energy_above_hull_meV_per_atom": 13, "magnetic_order": "none"}, "notes_on_the_results": {"notes": ["Charges from +1 to −1 were calculated, in a supercell of 96 atoms whose images lie 10.6 Å apart. There, at one mean-value k-point, away from Γ, VASP relaxed twelve defect structures with PBEsol, and then, with r²SCAN, the best at each charge that the defect held. A relaxation stops, often at its first step in the second functional, once it is predicted to gain under 4 meV more in the first or 8 meV in the second, and that gain is counted. One that runs out of steps may have up to 50 meV left. The size correction (after Kumagai and Oba) uses a static permittivity of 5.8 to 9.1 by axis. Of three sites it is on the one that is lowest at a charge of +1, by 0.02 and 0.16 eV in PBEsol. Its other charges were started only there, and on another site its levels may differ. Of the four sites that O has, only three were calculated.", "VASP then ran DD-RSH-CAM on three of the defect's structures and on the perfect cell, with the atoms held. Those are the states that were stable in r²SCAN or might become so, and the hybrid hasn't tested any other charge. The valence-band top is the perfect cell's highest level, moved by r²SCAN's step from its k-point to the true top, and the gap of 8.1 eV is DD-RSH-CAM's by our DFT code. DD-RSH-CAM's share of exact exchange falls from 100% at short range to 38% at long range, which is the inverse of the crystal's electronic permittivity, and is half way between at 0.4 Å.", "As the Fermi level rises through the gap, the defect's charge goes from +1 to −1. (+1/−1) lies 7.28 eV above the valence-band top and 0.77 eV below the conduction-band bottom. It takes more than one electron at once (negative U), and there the charge 0 lies 0.19 eV higher.", "Counting from the valence-band top, the study from r²SCAN's energies, in HSE06's gap of 5.5 eV, has (+1/−1) at 5.40 eV. That puts (+1/−1) 0.15 eV below HSE06's conduction-band bottom.", "At a charge of +1, it has 3 Al at 2.39 to 2.92 Å, 4 O at 2.88 to 2.91 Å and 1 Sr at 2.89 Å, where O had 3 Al at 1.74 to 2.88 Å, 1 Sr at 2.58 Å and 4 O at 2.78 to 2.81 Å, and 2 Al atoms have moved 0.7 Å away from the defect's site. At a charge of −1, it has 2 Al at 2.17 to 2.65 Å and 1 Sr at 2.71 Å, where O had 2 Al at 1.74 Å and 1 Sr at 2.58 Å, and one Al atom has moved 0.8 Å away from the defect's site.", "At a charge of −1 the extra electrons spread widely from each of the search's usual starting structures that settled in PBEsol, whose conduction band lies too low. So three distorted starting structures were relaxed again at a k-point where that band lies 0.82 eV higher. The lowest structure that kept those electrons localised was relaxed in r²SCAN at the usual k-point, and kept them there too."]}, "run_times": {"this_property": ["Our DFT code, r²SCAN DFPT permittivity and Born charges with their ground state (24 atoms, 32 k-points, further k-points of its own for the field's response): 13 s on 16 vCPUs (AMD EPYC).", "Our DFT code, RPA@r²SCAN dielectric matrix at one q-point with its ground state (24 atoms, 2 k-points, 1,311 empty bands, 150 eV screening cutoff): 37 s on 16 vCPUs (AMD EPYC).", "Our DFT code, DD-RSH-CAM single point (24 atoms, 24 k-points): 65 s on 16 vCPUs (AMD EPYC).", "Our DFT code, r²SCAN single point (24 atoms, 32 k-points): 7 s on 4 vCPUs (AMD EPYC 9R45).", "Our DFT code, HSE06 single point (24 atoms, 24 k-points): 47 s on 16 vCPUs (AMD EPYC).", "Our DFT code, r²SCAN single point with band energies (24 atoms, 60 k-points, bands at 4 k-points): 12 s on 4 vCPUs (AMD EPYC).", "Our DFT code, r²SCAN DFPT Γ-point phonons, permittivity and Born charges with their ground state (24 atoms, 32 k-points, further k-points of its own for the field's response): 2.1 min on 4 vCPUs (Intel Xeon 6975P-C).", "pydefect, finite-size charge corrections, 14 runs: 2 to 4 s each on 4 vCPUs, summing to 38 s.", "Its runs, timed or not, include those on the perfect crystal, and the semilocal search for the defect's structures."]}}